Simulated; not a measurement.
{"molecule": "OsOF3", "what": "How trifluorooxoosmium ionises, takes up an electron and breaks into ions, in the gas", "formula": "F3OOs", "about": "Each species is calculated as one molecule in vacuum, in its lowest form found. Molecules are chosen to fill series, and some have never been made.", "series": ["The ions of MOF3, in the gas", "The ions of OsOFₙ, in the gas", "Ions by the loss of O from MOF3, in the gas", "Ions by the loss of O from OsOFₙ, in the gas", "Ions by the loss of F from MOF3, in the gas", "Ions by the loss of F from OsOFₙ, in the gas"], "method": {"program": "PySCF 2.15.1, with density fitting. Our own code converges most of its orbitals, by direct minimisation, moves the atoms, and does some of its sums in a faster order.", "structures": "Relaxed in ωB97X-D3(BJ) and def2-TZVP (def2-SVP on C and H past 12 atoms), with core potentials beyond Kr, and with diffuse s and p functions for an anion. Differences of its forces gave the harmonic vibrations. Hirshfeld's charges and spins rest on spherical, spin-restricted Hartree–Fock atoms in their ground configurations, with fractional fillings.", "search": "A neutral's shapes, conformers and spins were searched with the learned potential OrbMol-v2, and then with DFT. Each ion was relaxed in its likely spins, first in def2-SVP, from the neutral's structure, from forms that the potential proposed and, with up to 8 atoms, from stretched and bent ones. It's the lowest form that any start reached, even if its bonds changed. Other isomers weren't searched for, and may lie lower.", "energies": "Differences of single points on those structures, with all electrons and scalar relativity (X2C), in x2c-TZVPPall with diffuse s, p and d functions (on H, x2c-TZVPall with a diffuse s). Each electronic state is the lowest found in ωB97X-D3(BJ), and the other methods start from it. Open shells are unrestricted, and so is a singlet where that was found to lower it. The main method is ωB97M-V, whose VV10 term is added after convergence, and B2GP-PLYP is a double hybrid. Each species has the spin that is lowest in ωB97M-V, unless all three other functionals put another lower. PBE0, and r²SCAN more so, tend to spread a hole or an extra electron too widely, which makes such ions too stable. An anion counts only if it holds its electron, in ωB97M-V and at its own structure, since the energy of one that doesn't depends on the basis.", "CCSD(T)": "On BHandHLYP's determinant of the same state, in x2c-QZVPPall with diffuse s to f functions (on H, x2c-TZVPPall with diffuse s and p). The empty orbitals are cut to the natural ones with fillings over about 10⁻⁴, and MP2 adds the rest. The valence is correlated, with the outer core of groups 1 to 12 and the filled d shell of groups 13 and 14. It isn't extrapolated to a complete basis.", "shared_terms": "Every method's value includes the same spin–orbit shift, from two-component X2C with Boettger's screening, in a split-valence basis, with 30% exact and 70% non-collinear Slater exchange, whose spin part is scaled where a transition metal's spin would otherwise change. In tests that scaling itself lowered a state by up to 0.14 eV (2% of an ionisation energy), and which states had it isn't recorded. The shift can also miss much of a degenerate level's lowering, which matters most in small radicals of heavy metals. Adiabatic values and thresholds are for 0 K, with the same unscaled zero-point energies. Vertical ones have none. An affinity is positive where the anion lies below the neutral."}, "checks_against_measurements": ["On 24 measured vertical ionisation energies of transition metals' compounds (d⁰ and d¹⁰ halides and oxides, metallocenes and two carbonyls), ωB97M-V is off by a mean of 0.22 eV (2.3%), which passes the limit of 5% that was set beforehand, as do its trends. It had no case like this one, so this counts as unchecked.", "On 23 measured adiabatic ionisation energies of transition metals' compounds (small oxides, carbonyls, Cp compounds and three monofluorides), ωB97M-V is off by a mean of 0.22 eV (2.9%), which passes the limit of 5% that was set beforehand, as do its trends. It had no case like this one, so this counts as unchecked.", "On 36 measured adiabatic electron affinities of transition metals' compounds (mostly oxides and carbonyls, with only two halides), ωB97M-V is off by a mean of 0.20 eV (9.8%), which passes the limit of 12% that was set beforehand, as do its trends. It had no case like this one, so this counts as unchecked.", "On 14 measured vertical detachment energies (two thirds of them of metal halides' closed-shell anions), ωB97M-V is off by a mean of 0.13 eV (2.7%), but that is too few to judge. It gave no value for 1 more. Its mean signed error is -2.0%, and its largest is 0.22 eV. Its differences between related molecules are 17% off, and 5 of the 5 that are clearly not zero have the right sign. The other methods' mean errors are PBE0-D3(BJ) 11.1% on 14, r²SCAN-D4 15.0% on 14, B2GP-PLYP-D3(BJ) 5.4% on 14, CCSD(T) 1.2% on 14.", "On 16 measured thresholds of dissociative ionisation (of halomethanes, three hydrides and three carbonyls), ωB97M-V is off by a mean of 0.25 eV (2.1%), which passes the limit of 3% that was set beforehand, as do its trends. It had no case like this one, so this counts as unchecked.", "Vertical affinities and the other thresholds have no check of their own."], "check_of_the_search": "120 of these molecules, of up to 25 atoms, were drawn at random and calculated again from other starts, with twice the search. Of 63 main-group ones, 59 kept their ionisation energies and adiabatic affinity within 0.05 eV (about 0.5% of an ionisation energy), and in 1 a value changed by over 0.2 eV or only one search found the ion. Of 57 with a transition metal, 54 kept their ionisation energies and adiabatic affinity within 0.05 eV (about 0.5% of an ionisation energy), and in none a value changed by over 0.2 eV or only one search found the ion.", "check_in_a_second_code": "Psi4 1.11 repeated ωB97M-V's single points for 56 small molecules drawn at random, from its own first guess and with no search for the electronic state. Of 99 adiabatic ionisation energies and affinities, 88 agree within 0.02 eV (about 0.2% of an ionisation energy, or 1% of an affinity), and 9 differ by over 0.1 eV. In 8 of those Psi4's total energies are the higher, as they would be if it stopped in a higher state. The median difference is 0.3 meV. ", "doubts": ["Some of these results are doubtful; see the notes after them."], "ionisation": {"vertical_ionisation_energy": {"eV": {"ωB97M-V": 11.52, "PBE0-D3(BJ)": 11.28, "r²SCAN-D4": 11.0, "B2GP-PLYP-D3(BJ)": 11.65, "CCSD(T)": 11.37}, "agreement": "They agree on its sign, and span 0.65 eV (6% of ωB97M-V's).", "of_which_eV": {"spin–orbit": 0.01}}, "adiabatic_ionisation_energy": {"eV": {"ωB97M-V": 10.66, "PBE0-D3(BJ)": 10.47, "r²SCAN-D4": 10.33, "B2GP-PLYP-D3(BJ)": 10.48, "CCSD(T)": 10.7}, "agreement": "They agree on its sign, and span 0.37 eV (3% of ωB97M-V's).", "of_which_eV": {"zero-point": 0.01, "spin–orbit": 0.02}}, "the_ion's_relaxation_from_the_neutral's_structure_in_ωB97M-V_eV": -0.87, "the_orbital_that_is_emptied_in_ωB97M-V": {"percent_on": {"Os 5d": 64, "Os 6s": 18, "F 2p": 9, "O 2p": 8}, "rms_radius_Å": 1.3, "without_that_electron_it_is_a": "triplet"}}, "attachment": {"vertical_electron_affinity": {"eV": {"ωB97M-V": 3.1, "PBE0-D3(BJ)": 2.92, "r²SCAN-D4": 2.59, "B2GP-PLYP-D3(BJ)": 2.98, "CCSD(T)": 3.06}, "agreement": "They agree on its sign, and span 0.51 eV (16% of ωB97M-V's).", "of_which_eV": {"spin–orbit": 0.03}}, "adiabatic_electron_affinity": {"eV": {"ωB97M-V": 3.52, "PBE0-D3(BJ)": 3.29, "r²SCAN-D4": 3.02, "B2GP-PLYP-D3(BJ)": 3.48, "CCSD(T)": 3.57}, "agreement": "They agree on its sign, and span 0.55 eV (16% of ωB97M-V's).", "of_which_eV": {"zero-point": 0.04, "spin–orbit": 0.01}}, "anion's_vertical_detachment_energy": {"eV": {"ωB97M-V": 3.89, "PBE0-D3(BJ)": 3.69, "r²SCAN-D4": 3.33, "B2GP-PLYP-D3(BJ)": 3.89, "CCSD(T)": 3.83}, "agreement": "They agree on its sign, and span 0.56 eV (14% of ωB97M-V's).", "of_which_eV": {"spin–orbit": -0.01}}, "the_ion's_relaxation_from_the_neutral's_structure_in_ωB97M-V_eV": -0.41, "the_extra_electron's_orbital_in_the_relaxed_anion_in_ωB97M-V": {"percent_on": {"Os 5d": 78, "F 2p": 21}, "rms_radius_Å": 1.3, "without_that_electron_it_is_a": "doublet"}}, "breaking": {"a_threshold_is": "The least energy that an electron has to bring, for two parts at rest in their lowest forms. An ion can appear later than that, since no barrier or rate of breaking is calculated, and attachment happens only at the molecule's resonances, which aren't calculated either. A negative threshold means that the step gives out energy. To break a bond into neutrals or an ion pair, an electron usually has to excite the molecule first, which can take several eV more than the energy given. Only the breaks that are listed were calculated, and another, such as one within a ligand or the loss of H2 or HX, may need less.", "breaks": [{"parts": [{"species": "OsF3", "name": "osmium trifluoride", "spins": {"OsF3": "quartet", "OsF3⁺": "triplet", "OsF3⁻": "quintet"}, "in_ωB97M-V_eV": {"adiabatic ionisation energy": 9.74, "adiabatic electron affinity": 2.62}}, {"species": "O", "name": "oxygen atom", "spins": {"O": "triplet", "O⁺": "quartet", "O⁻": "doublet"}, "in_ωB97M-V_eV": {"adiabatic ionisation energy": 13.79, "adiabatic electron affinity": 1.47}}], "thresholds": [{"bond dissociation energy at 0 K": "OsOF3 → OsF3 + O", "eV": {"ωB97M-V": 5.11, "PBE0-D3(BJ)": 5.24, "r²SCAN-D4": 5.78, "B2GP-PLYP-D3(BJ)": 5.59, "CCSD(T)": 5.44}, "agreement": "They agree on its sign, and span 0.67 eV (13% of ωB97M-V's).", "of_which_eV": {"zero-point": -0.11, "spin–orbit": 0.02}}, {"dissociative ionisation": "e⁻ + OsOF3 → OsF3⁺ + O + 2 e⁻", "eV": {"ωB97M-V": 14.85, "PBE0-D3(BJ)": 14.9, "r²SCAN-D4": 15.28, "B2GP-PLYP-D3(BJ)": 15.24, "CCSD(T)": 15.21}, "agreement": "They agree on its sign, and span 0.43 eV (3% of ωB97M-V's).", "of_which_eV": {"zero-point": -0.08, "spin–orbit": -0.1}, "dissociation_energy_of_OsOF3⁺_into_these_in_ωB97M-V_eV": 4.19}, {"dissociative ionisation": "e⁻ + OsOF3 → OsF3 + O⁺ + 2 e⁻", "eV": {"ωB97M-V": 18.9, "PBE0-D3(BJ)": 19.07, "r²SCAN-D4": 19.46, "B2GP-PLYP-D3(BJ)": 19.23, "CCSD(T)": 18.94}, "agreement": "They agree on its sign, and span 0.56 eV (3% of ωB97M-V's).", "of_which_eV": {"zero-point": -0.11, "spin–orbit": 0.02}, "dissociation_energy_of_OsOF3⁺_into_these_in_ωB97M-V_eV": 8.24}, {"dissociative attachment": "e⁻ + OsOF3 → OsF3⁻ + O", "eV": {"ωB97M-V": 2.49, "PBE0-D3(BJ)": 2.71, "r²SCAN-D4": 3.34, "B2GP-PLYP-D3(BJ)": 2.97, "CCSD(T)": 2.69}, "agreement": "They agree on its sign, and span 0.85 eV (34% of ωB97M-V's).", "of_which_eV": {"zero-point": -0.14, "spin–orbit": 0.05}, "dissociation_energy_of_OsOF3⁻_into_these_in_ωB97M-V_eV": 6.01}, {"dissociative attachment": "e⁻ + OsOF3 → OsF3 + O⁻", "eV": {"ωB97M-V": 3.64, "PBE0-D3(BJ)": 3.88, "r²SCAN-D4": 4.29, "B2GP-PLYP-D3(BJ)": 4.21, "CCSD(T)": 4.05}, "agreement": "They agree on its sign, and span 0.65 eV (18% of ωB97M-V's).", "of_which_eV": {"zero-point": -0.11, "spin–orbit": 0.02}, "dissociation_energy_of_OsOF3⁻_into_these_in_ωB97M-V_eV": 7.17}, {"ion pair": "e⁻ + OsOF3 → OsF3⁺ + O⁻ + e⁻", "eV": {"ωB97M-V": 13.38, "PBE0-D3(BJ)": 13.53, "r²SCAN-D4": 13.79, "B2GP-PLYP-D3(BJ)": 13.87, "CCSD(T)": 13.81}, "agreement": "They agree on its sign, and span 0.49 eV (4% of ωB97M-V's).", "of_which_eV": {"zero-point": -0.08, "spin–orbit": -0.1}}]}, {"parts": [{"species": "OsOF2", "name": "difluorooxoosmium", "spins": {"OsOF2": "singlet", "OsOF2⁺": "doublet", "OsOF2⁻": "doublet"}, "in_ωB97M-V_eV": {"adiabatic ionisation energy": 9.94, "adiabatic electron affinity": 2.32}}, {"species": "F", "name": "fluorine atom", "spins": {"F": "doublet", "F⁺": "triplet", "F⁻": "singlet"}, "in_ωB97M-V_eV": {"adiabatic ionisation energy": 17.43, "adiabatic electron affinity": 3.34}}], "thresholds": [{"bond dissociation energy at 0 K": "OsOF3 → OsOF2 + F", "eV": {"ωB97M-V": 3.48, "PBE0-D3(BJ)": 3.58, "r²SCAN-D4": 4.04, "B2GP-PLYP-D3(BJ)": 3.5, "CCSD(T)": 3.51}, "agreement": "They agree on its sign, and span 0.56 eV (16% of ωB97M-V's).", "of_which_eV": {"zero-point": -0.08, "spin–orbit": 0.03}}, {"dissociative ionisation": "e⁻ + OsOF3 → OsOF2⁺ + F + 2 e⁻", "eV": {"ωB97M-V": 13.41, "PBE0-D3(BJ)": 13.38, "r²SCAN-D4": 13.58, "B2GP-PLYP-D3(BJ)": 13.41, "CCSD(T)": 13.41}, "agreement": "They agree on its sign, and span 0.20 eV (1% of ωB97M-V's).", "of_which_eV": {"zero-point": -0.06, "spin–orbit": -0.08}, "dissociation_energy_of_OsOF3⁺_into_these_in_ωB97M-V_eV": 2.75}, {"dissociative ionisation": "e⁻ + OsOF3 → OsOF2 + F⁺ + 2 e⁻", "eV": {"ωB97M-V": 20.91, "PBE0-D3(BJ)": 21.01, "r²SCAN-D4": 21.56, "B2GP-PLYP-D3(BJ)": 20.87, "CCSD(T)": 20.83}, "agreement": "They agree on its sign, and span 0.73 eV (3% of ωB97M-V's).", "of_which_eV": {"zero-point": -0.08, "spin–orbit": 0.04}, "dissociation_energy_of_OsOF3⁺_into_these_in_ωB97M-V_eV": 10.24}, {"dissociative attachment": "e⁻ + OsOF3 → OsOF2⁻ + F", "eV": {"ωB97M-V": 1.16, "PBE0-D3(BJ)": 1.31, "r²SCAN-D4": 1.78, "B2GP-PLYP-D3(BJ)": 1.29, "CCSD(T)": 1.19}, "agreement": "They agree on its sign, and span 0.62 eV (53% of ωB97M-V's).", "of_which_eV": {"zero-point": -0.11, "spin–orbit": -0.01}, "dissociation_energy_of_OsOF3⁻_into_these_in_ωB97M-V_eV": 4.68}, {"dissociative attachment": "e⁻ + OsOF3 → OsOF2 + F⁻", "eV": {"ωB97M-V": 0.14, "PBE0-D3(BJ)": 0.36, "r²SCAN-D4": 0.75, "B2GP-PLYP-D3(BJ)": 0.15, "CCSD(T)": 0.16}, "agreement": "They agree on its sign, and span 0.61 eV (436% of ωB97M-V's).", "of_which_eV": {"zero-point": -0.08, "spin–orbit": 0.04}, "dissociation_energy_of_OsOF3⁻_into_these_in_ωB97M-V_eV": 3.66}, {"ion pair": "e⁻ + OsOF3 → OsOF2⁺ + F⁻ + e⁻", "eV": {"ωB97M-V": 10.08, "PBE0-D3(BJ)": 10.16, "r²SCAN-D4": 10.3, "B2GP-PLYP-D3(BJ)": 10.06, "CCSD(T)": 10.07}, "agreement": "They agree on its sign, and span 0.24 eV (2% of ωB97M-V's).", "of_which_eV": {"zero-point": -0.06, "spin–orbit": -0.07}}]}], "notes": ["In ωB97M-V the lowest dissociative ionisation here is e⁻ + OsOF3 → OsOF2⁺ + F + 2 e⁻, at 13.41 eV. It's the lowest in the other methods too.", "In ωB97M-V the lowest dissociative attachment here is e⁻ + OsOF3 → OsOF2 + F⁻, at 0.14 eV. It's the lowest in the other methods too."]}, "structures": [{"species": "OsOF3", "spin": "doublet", "⟨S²⟩_in_ωB97M-V": 0.76, "spins_relaxed": ["doublet", "quartet"], "starts_relaxed": {"by the learned potential": 22, "by DFT": 11}, "in_ωB97X-D3(BJ)": {"parts": [{"part": "Os", "count": 1, "Hirshfeld_charge_e": 0.71, "Hirshfeld_spin": 0.82}, {"part": "O", "count": 1, "distances_Å": {"Os–O": 1.645}, "Hirshfeld_charge_e": -0.15, "Hirshfeld_spin": -0.07}, {"part": "F", "count": 1, "distances_Å": {"Os–F": 1.847}, "Hirshfeld_charge_e": -0.2, "Hirshfeld_spin": 0.02}, {"part": "F", "count": 2, "distances_Å": {"Os–F": 1.849}, "Hirshfeld_charge_e": -0.18, "Hirshfeld_spin": 0.12}], "angles_degrees": {"F–Os–F": [84, 158], "F–Os–O": [99, 154]}, "zero_point_energy_eV": 0.269, "harmonic_wavenumbers_cm⁻¹": "93 227 244 254 324 647 700 721 1132", "atoms_Å": "Os 0.000 0.000 0.000; O 0.163 -1.539 -0.557; F 0.472 1.781 0.130; F 0.912 -0.172 1.599; F -1.269 0.610 -1.198"}}, {"species": "OsOF3⁺", "spin": "triplet", "⟨S²⟩_in_ωB97M-V": 2.01, "spins_relaxed": ["singlet", "triplet"], "electronic_energies_of_other_low_spins_over_this_one_eV": {"singlet": {"ωB97M-V": 0.17, "PBE0-D3(BJ)": 0.24, "r²SCAN-D4": 0.26, "B2GP-PLYP-D3(BJ)": 0.17}}, "starts_relaxed": {"by the learned potential": 44, "by DFT": 18}, "in_ωB97X-D3(BJ)": {"parts": [{"part": "Os", "count": 1, "Hirshfeld_charge_e": 1.17, "Hirshfeld_spin": 1.32}, {"part": "O", "count": 1, "distances_Å": {"Os–O": 1.633}, "Hirshfeld_charge_e": -0.03, "Hirshfeld_spin": 0.19}, {"part": "F", "count": 3, "distances_Å": {"Os–F": 1.808}, "Hirshfeld_charge_e": -0.05, "Hirshfeld_spin": 0.18}], "angles_degrees": {"F–Os–F": [95, 120], "F–Os–O": [113, 118]}, "zero_point_energy_eV": 0.275, "harmonic_wavenumbers_cm⁻¹": "80 161 204 251 287 746 784 786 1135", "atoms_Å": "Os 0.000 0.000 0.000; O 0.406 -1.393 -0.749; F 0.981 1.475 -0.362; F 0.371 -0.005 1.764; F -1.557 0.696 -0.586"}}, {"species": "OsOF3⁻", "spin": "singlet", "spins_relaxed": ["singlet", "triplet", "quintet"], "electronic_energies_of_other_low_spins_over_this_one_eV": {"triplet": {"ωB97M-V": 0.22, "PBE0-D3(BJ)": 0.12, "r²SCAN-D4": 0.01, "B2GP-PLYP-D3(BJ)": 0.55}}, "starts_relaxed": {"by the learned potential": 66, "by DFT": 20}, "in_ωB97X-D3(BJ)": {"parts": [{"part": "Os", "count": 1, "Hirshfeld_charge_e": 0.28}, {"part": "O", "count": 1, "distances_Å": {"Os–O": 1.655}, "Hirshfeld_charge_e": -0.28}, {"part": "F", "count": 1, "distances_Å": {"Os–F": 1.889}, "Hirshfeld_charge_e": -0.29}, {"part": "F", "count": 2, "distances_Å": {"Os–F": 1.953}, "Hirshfeld_charge_e": -0.36}], "angles_degrees": {"F–Os–F": [83, 166], "F–Os–O": [97, 180]}, "zero_point_energy_eV": 0.23, "harmonic_wavenumbers_cm⁻¹": "71 206 217 229 298 488 549 622 1035", "atoms_Å": "Os 0.000 0.000 0.000; O -0.347 -1.612 -0.134; F 0.395 1.840 0.154; F 1.432 -0.175 1.317; F -1.334 0.638 -1.276"}}], "notes_on_the_results": {"doubts": ["ωB97M-V is 0.43 eV from CCSD(T) for e⁻ + OsOF3 → OsF3⁺ + O⁻ + e⁻ (and over 0.35 eV for 2 more thresholds), so the main value is unsure.", "CCSD(T) is unsure, since its triples move it by 0.92 eV for e⁻ + OsOF3 → OsF3⁻ + O (and over 0.6 eV for 3 more thresholds).", "In the reference determinant of B2GP-PLYP-D3(BJ), OsOF3⁺ at the neutral's structure is a mixture of spins (⟨S²⟩ is 2.34, against 2.00 for a pure triplet), which makes B2GP-PLYP-D3(BJ) less sure.", "In the reference determinant of B2GP-PLYP-D3(BJ), OsOF3 at the anion's structure is a mixture of spins (⟨S²⟩ is 0.92, against 0.75 for a pure doublet), which makes B2GP-PLYP-D3(BJ) less sure."]}, "run_times": ["search over shapes, conformers and spins, with the learned potential OrbMol-v2, 3 runs (4 to 5 atoms): 16 to 31 s each on 4 vCPUs (AMD EPYC, Intel Xeon).", "ωB97X-D3(BJ) relaxations of a neutral species, with its vibrations, and its single points in four functionals and with spin–orbit coupling, and its ions at that structure, its Hartree–Fock orbitals and its dipole in small fields, in PySCF, 5 runs (1 to 5 atoms): 14 to 1,518 s each on 4 vCPUs (AMD EPYC).", "CCSD(T) in a quadruple-zeta basis, in PySCF, 18 runs (4 to 5 atoms): 199 to 1,532 s each on 16 vCPUs (AMD EPYC, Intel Xeon).", "search over the ions' shapes, conformers and spins, with the learned potential OrbMol-v2, 3 runs (4 to 5 atoms): 32 to 55 s each on 4 vCPUs (AMD EPYC).", "ωB97X-D3(BJ) relaxations of a cation, with its vibrations, and its single points in four functionals and with spin–orbit coupling, in PySCF, 5 runs (1 to 5 atoms): 7 to 1,715 s each on 4 vCPUs (AMD EPYC).", "ωB97X-D3(BJ) relaxations of an anion, with its vibrations, and its single points in four functionals and with spin–orbit coupling, in PySCF, 5 runs (1 to 5 atoms): 10 to 1,807 s each on 4 vCPUs (AMD EPYC).", "CCSD(T) in a quadruple-zeta basis, in PySCF, 6 runs (1 atoms): 5 to 10 s each on 4 vCPUs (AMD EPYC)."]}